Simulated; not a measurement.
{"formula": "Ca2ZrO4", "space_group": "Pbam", "property": "point defect", "of": {"defect": "La on Ca's site"}, "method": {"name": "HSE06 supercell at one k-point, with the atoms held where r²SCAN left them after a search in PBEsol, and corrected for its size", "program": "VASP 6.6.1, with our DFT code for the band gap and the permittivities, and pydefect 0.10.1 for the correction", "known_error": "Twenty donors' levels were 0.13 eV from measured ones on average, but the eight deeper than 0.1 eV were 0.3 off and the worst 1.2."}, "notes": ["Charges from +1 to −1 were calculated, in a supercell of 84 atoms whose images lie 11.4 Å apart. There, at one mean-value k-point, away from Γ, VASP relaxed eleven defect structures with PBEsol, and then, with r²SCAN, the best at each charge that the defect held. A relaxation stops, often at its first step in the second functional, once it is predicted to gain under 4 meV more in the first or 8 meV in the second, and that gain is counted. One that runs out of steps may have up to 50 meV left. The size correction (after Kumagai and Oba) uses a static permittivity of 13 to 25 by axis.", "Only the nearest neighbours are listed, so longer bonds may be left out.", "The remaining notes are on the crystal's structure and ground state.", "The gap in r²SCAN is typically 20 to 30% too narrow, by our tests."], "caution": "Some of these results are doubtful; see the notes after them.", "structure": {"cell": {"a": 5.716, "b": 9.854, "c": 3.289}, "sites": [["Ca", "4g", 0.0667, 0.3197, 0], ["Zr", "2b", 0, 0, 0.5], ["O", "4g", 0.2293, 0.0439, 0], ["O", "4h", 0.1389, 0.8055, 0.5]], "relaxed_in": "r²SCAN", "starting_structure": "a calculated one from the Open Quantum Materials Database"}, "values": {"host_band_gap_eV": 5.46, "stable_charges": null, "transition_levels": [{"charges": "+1/0", "above_valence_band_eV": null, "below_conduction_band_eV": null}, {"charges": "0/-1", "above_valence_band_eV": null, "below_conduction_band_eV": null}]}, "ground_state": {"method": "r²SCAN", "program": "our DFT code", "energy_above_hull_meV_per_atom": 0, "magnetic_order": "none"}, "notes_on_the_results": {"notes": ["VASP then ran HSE06 on three of the defect's structures and on the perfect cell, with the atoms held. Those are the states that were stable in r²SCAN or might become so, with any other spin that lay lowest in PBEsol but that neither of the two could hold, and the hybrid hasn't tested any other charge. The valence-band top is the perfect cell's highest level, moved by r²SCAN's step from its k-point to the true top, and the gap of 5.5 eV is HSE06's by our DFT code.", "As the Fermi level rises through the gap, the defect's charge seems to go from +1 to 0, then −1. (+1/0) isn't settled: at a charge of 0, the study in r²SCAN, with self-interaction taken out, traps its electron, and the hybrid binds it less than that study does, and by under 0.6 eV if at all, on a structure from that study. Whatever that state's energy, the charges +1 and −1 cross 5.32 eV above the valence-band top and 0.14 eV below the conduction-band bottom, so the donor level is at least that deep. (0/−1) isn't settled: at a charge of 0, the study in r²SCAN, with self-interaction taken out, traps its electron, and the hybrid binds it less than that study does, and by under 0.6 eV if at all, on a structure from that study. The charge of −1 may not be stable at all, since the state at a charge of 0 may lie lower.", "Counting from the valence-band top, the study from r²SCAN's energies, in the same gap, has (+1/0) at 4.82 eV. That study's energy at a charge of 0 isn't plain r²SCAN's, whose self-interaction tends to spread a carrier. The trapped electron's energy is taken from its orbital, as calculated in the same structure without that carrier.", "At a charge of +1, it has 7 O at 2.37 to 2.81 Å, where Ca had 7 O at 2.35 to 2.87 Å. At a charge of −1, it has 6 O at 2.32 to 2.57 Å, where Ca had 6 O at 2.35 to 2.50 Å.", "With self-interaction taken out, the study in r²SCAN traps an electron 0.64 eV from the conduction-band bottom, at a charge of 0. Methods can differ by half an eV or more on such a carrier, even on one structure.", "Where La has a partly filled d or f shell, its levels are less sure, since its structures and spins come from semilocal functionals, and a hybrid too can misplace such a shell. At a charge of −1 the extra electrons spread widely from each of the search's usual starting structures that settled in PBEsol, whose conduction band lies too low. So four distorted starting structures were relaxed again at a k-point where that band lies 0.32 eV higher. The lowest structure that kept those electrons localised was relaxed in r²SCAN at the usual k-point, and kept them there too.", "These further numbers aren't settled. A state at a charge of 0 isn't counted, since a carrier is bound less than in r²SCAN with its self-interaction taken out. If it is counted, then by HSE06's own states, at +1, 0 and −1, (+1/0) lies 0.20 eV below the conduction-band bottom, and (0/−1) lies 0.09 eV below the conduction-band bottom.", "No starting structure put a second electron into the first one's distortion, so a state with two may lie lower than any here, which would deepen its level or add one.", "HSE06 often makes so wide a gap too narrow, by a few tenths of an eV or, in the widest, by over 2 eV, so levels may lie further from one edge or both than is given, and one just inside the true gap may be missed.", "The remaining notes are on the crystal's structure and ground state.", "Learned potentials relaxed some other structures of this formula and put them higher, and DFT didn't calculate them, so one may still be lower."]}, "run_times": {"this_property": ["Our DFT code, r²SCAN single point (14 atoms, 60 k-points): 12 s on 4 vCPUs (Intel Xeon Platinum 8259CL).", "Our DFT code, HSE06 single point with band energies (14 atoms, 30 k-points, bands at 1 k-point): 30 s on 16 vCPUs (AMD EPYC).", "Our DFT code, r²SCAN single point with band energies (14 atoms, 135 k-points, bands at 4 k-points): 13 s on 4 vCPUs (Intel Xeon 6975P-C).", "Our DFT code, r²SCAN DFPT Γ-point phonons, permittivity and Born charges with their ground state (14 atoms, 60 k-points, further k-points of its own for the field's response): 68 s on 4 vCPUs (Intel Xeon 6975P-C).", "pydefect, finite-size charge corrections, 17 runs: 2 to 3 s each on 4 vCPUs, summing to 36 s.", "Its runs, timed or not, include those on the perfect crystal, and the semilocal search for the defect's structures."]}}